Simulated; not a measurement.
{"formula": "CsErP2O7", "space_group": "P2_1/c", "property": "phonon spectrum", "method": {"name": "harmonic phonons by finite displacements in r²SCAN", "program": "Our DFT code for the forces and phonopy 4.13 for the interpolation, with our own scripts for the force constants and sums", "known_error": "In our tests of r²SCAN on insulators without moments, the highest optical frequency at Γ, without any longitudinal shift, was typically 1.3% from the measured one (91 crystals) and the entropy at 298 K 1.2% (62), with nine in ten within about 6 and 4%, but one soft polar mode was 30% too low."}, "notes": ["The force constants are from frozen waves at 8 distinct wavevectors, on a superlattice that is at least 15 Å across.", "The LO–TO splitting is from Born charges and ε∞ found by perturbation theory in our DFT code with r²SCAN.", "The optical frequencies at Γ are without the shift of the longitudinal modes.", "The sums over the modes are given whether or not the crystal survives to each temperature, and leave out anharmonicity and thermal expansion.", "The sums also lack the part of the 4f electrons that are held in the core.", "An instability between the calculated wavevectors could be missed, as could a weak one to a uniform strain.", "The Debye temperature is that of a Debye spectrum with the same mean frequency, and can lie far from the usual one, which rests on the sound waves.", "The dispersion's lines are in the reciprocal axes of the conventional cell, and run from Γ up to the wave that doubles the primitive cell. A point with * is interpolated, which is least sure for the lowest branches, and can make a real mode imaginary. At ζ = 0 the longitudinal modes have their shift for that direction. Only the lowest and the highest modes are listed, and … stands for the rest.", "Wavevectors q are in the reciprocal axes of the conventional cell.", "Our tests of these vibrations against measurement had no crystal with a partly filled 4f shell in the core.", "The remaining notes are on the crystal's structure and ground state.", "Er is calculated as trivalent, with its 4f electrons held in the core, so their moment and levels are left out. Its PAW file is pslibrary's, regenerated with an added f projector that was set by agreement with VASP.", "The gap in r²SCAN is usually too narrow, but the 4f levels that are left out, above all Pr's and Tb's, can really lie inside a wide gap, and make the real one narrower still."], "structure": {"cell": {"a": 7.912, "b": 10.836, "c": 8.769, "beta": 104.43}, "sites": [["Cs", "4e", 0.1972, 0.19, 0.0528], ["Er", "4e", 0.2368, 0.5993, 0.2545], ["P", "4e", 0.1309, 0.5966, 0.8236], ["P", "4e", 0.4255, 0.6299, 0.6834], ["O", "4e", 0.0024, 0.503, 0.73], ["O", "4e", 0.0856, 0.7268, 0.761], ["O", "4e", 0.1512, 0.5869, 0.9985], ["O", "4e", 0.3185, 0.5606, 0.7941], ["O", "4e", 0.3255, 0.6052, 0.5151], ["O", "4e", 0.3956, 0.0701, 0.773], ["O", "4e", 0.4374, 0.7344, 0.2279]], "relaxed_in": "r²SCAN", "starting_structure": "a calculated one from the Materials Project"}, "values": {"has_imaginary_modes": false, "highest_frequency_cm-1": 1233, "optical_frequencies_at_gamma_cm-1": [41, 44, 45, 49, 51, 51, 54, 54, 56, 59, 61, 66, 67, 68, 74, 75, 78, 78, 86, 91, 105, 106, 108, 119, 124, 128, 132, 135, 138, 139, 139, 145, 158, 161, 162, 162, 171, 174, 176, 179, 179, 182, 187, 192, 196, 211, 212, 213, 220, 241, 242, 245, 249, 285, 287, 289, 293, 308, 310, 317, 326, 328, 329, 334, 338, 361, 369, 378, 386, 412, 417, 419, 419, 462, 464, 464, 466, 488, 489, 505, 508, 535, 536, 538, 539, 564, 565, 566, 567, 572, 574, 578, 578, 614, 615, 616, 619, 740, 744, 748, 748, 908, 909, 909, 911, 1022, 1022, 1024, 1026, 1061, 1068, 1068, 1075, 1081, 1084, 1093, 1094, 1106, 1109, 1114, 1119, 1119, 1130, 1132, 1146, 1147, 1213, 1217, 1217], "highest_longitudinal_frequency_at_gamma_cm-1": 1233, "frequencies_at_zone_boundary_cm-1": {"q = (0, 1/2, 0)": [32, 32, 38, 38, 47, 47, 49, 49, 54, 54, 59, 59, 62, 62, 66, 66, 75, 75, 77, 77, 91, 91, 102, 102, 108, 108, 117, 117, 125, 125, 134, 134, 139, 139, 148, 148, 152, 152, 166, 166, 171, 171, 185, 185, 189, 189, 200, 200, 211, 211, 218, 218, 242, 242, 251, 251, 289, 289, 297, 297, 313, 313, 320, 320, 331, 331, 336, 336, 374, 374, 380, 380, 415, 415, 419, 419, 463, 463, 466, 466, 489, 489, 506, 506, 536, 536, 539, 539, 566, 566, 566, 566, 575, 575, 578, 578, 615, 615, 618, 618, 746, 746, 746, 746, 909, 909, 910, 910, 1022, 1022, 1024, 1024, 1063, 1063, 1072, 1072, 1090, 1090, 1095, 1095, 1111, 1111, 1119, 1119, 1131, 1131, 1146, 1146, 1196, 1196, 1222, 1222], "q = (0, 0, 1/2)": [33, 33, 37, 37, 45, 45, 52, 52, 54, 54, 61, 61, 65, 65, 70, 70, 71, 71, 84, 84, 85, 85, 94, 94, 111, 111, 118, 118, 125, 125, 136, 136, 146, 146, 153, 153, 166, 166, 170, 170, 176, 176, 179, 179, 185, 185, 196, 196, 214, 214, 227, 227, 244, 244, 248, 248, 286, 286, 290, 290, 314, 314, 323, 323, 329, 329, 333, 333, 365, 365, 381, 381, 415, 415, 421, 421, 462, 462, 466, 466, 498, 498, 499, 499, 536, 536, 539, 539, 563, 563, 568, 568, 574, 574, 579, 579, 616, 616, 619, 619, 740, 740, 750, 750, 914, 914, 916, 916, 1022, 1022, 1026, 1026, 1066, 1066, 1072, 1072, 1082, 1082, 1093, 1093, 1108, 1108, 1114, 1114, 1124, 1124, 1135, 1135, 1217, 1217, 1230, 1230], "q = (1/2, 0, 0)": [35, 41, 43, 45, 47, 48, 52, 52, 58, 58, 62, 63, 67, 68, 69, 69, 73, 78, 82, 86, 90, 94, 98, 99, 106, 113, 113, 122, 123, 126, 130, 135, 136, 140, 146, 148, 156, 165, 167, 174, 175, 179, 180, 180, 185, 186, 190, 191, 212, 214, 214, 218, 237, 238, 242, 245, 285, 290, 292, 293, 314, 316, 317, 327, 329, 336, 337, 337, 361, 372, 372, 383, 414, 416, 418, 419, 461, 463, 465, 465, 498, 498, 499, 500, 539, 541, 542, 554, 566, 567, 568, 570, 572, 576, 578, 586, 613, 618, 619, 623, 740, 741, 746, 748, 915, 915, 928, 931, 1022, 1024, 1024, 1025, 1062, 1066, 1067, 1070, 1082, 1084, 1098, 1106, 1107, 1112, 1114, 1116, 1124, 1129, 1144, 1148, 1178, 1208, 1213, 1220], "q = (1/2, 1/2, 0)": [35, 35, 38, 38, 47, 47, 50, 50, 56, 56, 59, 59, 61, 61, 69, 69, 70, 70, 85, 85, 95, 95, 101, 101, 104, 104, 117, 117, 128, 128, 136, 136, 140, 140, 152, 152, 163, 163, 170, 170, 177, 177, 180, 180, 185, 185, 191, 191, 213, 213, 217, 217, 236, 236, 244, 244, 287, 287, 290, 290, 312, 312, 323, 323, 331, 331, 337, 337, 368, 368, 379, 379, 415, 415, 418, 418, 462, 462, 465, 465, 497, 497, 500, 500, 541, 541, 545, 545, 564, 564, 570, 570, 575, 575, 584, 584, 615, 615, 621, 621, 740, 740, 747, 747, 917, 917, 922, 922, 1023, 1023, 1024, 1024, 1066, 1066, 1070, 1070, 1091, 1091, 1092, 1092, 1109, 1109, 1117, 1117, 1126, 1126, 1147, 1147, 1188, 1188, 1221, 1221], "q = (1/2, 0, 1/2)": [38, 38, 42, 42, 46, 46, 54, 54, 55, 55, 63, 63, 76, 76, 79, 79, 87, 87, 96, 96, 99, 99, 103, 103, 108, 108, 115, 115, 119, 119, 125, 125, 136, 136, 157, 157, 164, 164, 171, 171, 177, 177, 179, 179, 180, 180, 189, 189, 213, 213, 216, 216, 238, 238, 245, 245, 286, 286, 293, 293, 318, 318, 327, 327, 329, 329, 338, 338, 364, 364, 376, 376, 414, 414, 419, 419, 462, 462, 465, 465, 489, 489, 506, 506, 539, 539, 550, 550, 564, 564, 570, 570, 574, 574, 580, 580, 615, 615, 621, 621, 740, 740, 747, 747, 910, 910, 946, 946, 1022, 1022, 1026, 1026, 1064, 1064, 1068, 1068, 1083, 1083, 1103, 1103, 1109, 1109, 1114, 1114, 1127, 1127, 1133, 1133, 1187, 1187, 1230, 1230], "q = (0, 1/2, 1/2)": [40, 40, 42, 42, 49, 49, 50, 50, 60, 60, 62, 62, 66, 66, 74, 74, 79, 79, 80, 80, 93, 93, 103, 103, 108, 108, 116, 116, 119, 119, 127, 127, 142, 142, 149, 149, 159, 159, 172, 172, 175, 175, 177, 177, 186, 186, 198, 198, 216, 216, 222, 222, 245, 245, 248, 248, 289, 289, 293, 293, 318, 318, 321, 321, 329, 329, 334, 334, 373, 373, 375, 375, 416, 416, 420, 420, 463, 463, 465, 465, 498, 498, 499, 499, 537, 537, 538, 538, 564, 564, 566, 566, 574, 574, 579, 579, 616, 616, 618, 618, 742, 742, 749, 749, 914, 914, 915, 915, 1024, 1024, 1024, 1024, 1065, 1065, 1071, 1071, 1090, 1090, 1091, 1091, 1110, 1110, 1113, 1113, 1123, 1123, 1135, 1135, 1216, 1216, 1229, 1229], "q = (1/2, 1/2, 1/2)": [42, 42, 43, 43, 46, 46, 53, 53, 56, 56, 58, 58, 67, 67, 72, 72, 80, 80, 81, 81, 103, 103, 108, 108, 112, 112, 118, 118, 125, 125, 130, 130, 139, 139, 160, 160, 165, 165, 171, 171, 175, 175, 177, 177, 183, 183, 190, 190, 215, 215, 216, 216, 239, 239, 242, 242, 287, 287, 289, 289, 315, 315, 326, 326, 332, 332, 335, 335, 370, 370, 373, 373, 415, 415, 419, 419, 462, 462, 465, 465, 489, 489, 506, 506, 542, 542, 546, 546, 564, 564, 568, 568, 575, 575, 581, 581, 615, 615, 621, 621, 740, 740, 746, 746, 911, 911, 941, 941, 1023, 1023, 1026, 1026, 1067, 1067, 1069, 1069, 1090, 1090, 1094, 1094, 1110, 1110, 1115, 1115, 1127, 1127, 1132, 1132, 1189, 1189, 1229, 1229]}, "dispersion_cm-1": {"(ζ, 0, 0)": {"ζ = 0": [0, 0, 0, 41, 44, 45, 49, 51, 51, 54, 54, 56, 61, 61, 66, 67, 68, 74, "…", 1146, 1147, 1172, 1217, 1217, 1220], "ζ = 1/4*": [24, 34, 42, 42, 45, 47, 49, 51, 52, 56, 56, 58, 61, 63, 66, "…", 1147, 1175, 1214, 1214, 1219], "ζ = 1/2": [35, 41, 43, 45, 47, 48, 52, 52, 58, 58, 62, 63, 67, 68, 69, "…", 1148, 1178, 1208, 1213, 1220]}, "(0, ζ, 0)": {"ζ = 0": [0, 0, 0, 41, 44, 45, 49, 51, 51, 54, 56, 59, 61, 61, 67, 67, 68, "…", 1147, 1184, 1213, 1217, 1222], "ζ = 1/4*": [17, 25, 30, 44, 45, 45, 46, 50, 52, 53, 57, 59, 61, 62, 64, "…", 1147, 1188, 1206, 1221, 1222], "ζ = 1/2": [32, 32, 38, 38, 47, 47, 49, 49, 54, 54, 59, 59, 62, 62, 66, 66, 75, 75, 77, 77, 91, 91, 102, 102, 108, 108, 117, 117, 125, 125, "…", 1119, 1119, 1131, 1131, 1146, 1146, 1196, 1196, 1222, 1222]}, "(0, 0, ζ)": {"ζ = 0": [0, 0, 0, 41, 44, 45, 49, 51, 51, 54, 54, 56, 60, 61, 66, 67, 68, 74, "…", 1146, 1147, 1206, 1217, 1217, 1233], "ζ = 1/4*": [20, 21, 36, 41, 43, 45, 46, 51, 51, 51, 56, 56, 65, 66, 67, "…", 1141, 1211, 1217, 1223, 1233], "ζ = 1/2": [33, 33, 37, 37, 45, 45, 52, 52, 54, 54, 61, 61, 65, 65, 70, 70, 71, 71, 84, 84, 85, 85, 94, 94, 111, 111, 118, 118, 125, 125, "…", 1114, 1114, 1124, 1124, 1135, 1135, 1217, 1217, 1230, 1230]}}, "density_of_states": {"bin_width_cm-1": 100, "percent_of_modes": [17, 19, 9, 9, 8, 10, 3, 3, 0, 3, 9, 7, 2]}, "mean_frequency_cm-1": 457, "mean_frequency_by_element_cm-1": {"Cs": 57, "Er": 141, "P": 647, "O": 504}, "debye_temperature_of_the_mean_frequency_K": 876, "widest_gap_cm-1": 158, "branch_groups": [{"branches": 48, "range_cm-1": [0, 202], "kinetic_energy_percent": {"O": 45, "Cs": 25, "Er": 21}}, {"branches": 8, "range_cm-1": [211, 269], "kinetic_energy_percent": {"O": 70, "Er": 17, "P": 13}}, {"branches": 4, "range_cm-1": [285, 300], "kinetic_energy_percent": {"O": 91}}, {"branches": 8, "range_cm-1": [308, 338], "kinetic_energy_percent": {"O": 86, "P": 12}}, {"branches": 4, "range_cm-1": [361, 386], "kinetic_energy_percent": {"O": 87, "P": 11}}, {"branches": 4, "range_cm-1": [412, 422], "kinetic_energy_percent": {"O": 96}}, {"branches": 4, "range_cm-1": [461, 467], "kinetic_energy_percent": {"O": 85, "P": 14}}, {"branches": 4, "range_cm-1": [488, 508], "kinetic_energy_percent": {"O": 71, "P": 29}}, {"branches": 12, "range_cm-1": [535, 590], "kinetic_energy_percent": {"O": 69, "P": 31}}, {"branches": 4, "range_cm-1": [613, 623], "kinetic_energy_percent": {"O": 75, "P": 24}}, {"branches": 4, "range_cm-1": [740, 750], "kinetic_energy_percent": {"P": 51, "O": 49}}, {"branches": 4, "range_cm-1": [908, 976], "kinetic_energy_percent": {"O": 78, "P": 22}}, {"branches": 4, "range_cm-1": [1022, 1027], "kinetic_energy_percent": {"O": 98}}, {"branches": 20, "range_cm-1": [1061, 1233], "kinetic_energy_percent": {"O": 63, "P": 36}}], "zero_point_energy_meV_per_atom": 84.9, "vibrational_free_energy_meV_per_atom": {"50 K": 84, "100 K": 82, "200 K": 70, "298 K": 51, "600 K": -39, "1000 K": -210}, "vibrational_entropy_J_per_K_mol_atoms": {"50 K": 3.0, "100 K": 7.6, "200 K": 15.3, "298 K": 21.4, "600 K": 35.1, "1000 K": 46.7}, "isochoric_heat_capacity_J_per_K_mol_atoms": {"50 K": 4.7, "100 K": 8.7, "200 K": 13.8, "298 K": 16.9, "600 K": 21.7, "1000 K": 23.6}, "isochoric_specific_heat_at_298_K_J_per_g_K": 0.393, "mean_on_site_force_constant_N_per_m": {"Cs": 30, "Er": 273, "P": 1030, "O": 358}, "rms_displacement_along_one_axis_at_298_K_Å": {"Cs": 0.145, "Er": 0.078, "P": 0.085, "O": 0.119}, "rms_displacement_along_one_axis_at_0_K_Å": {"Cs": 0.049, "Er": 0.031, "P": 0.042, "O": 0.063}, "rms_displacement_by_axis_at_298_K_Å": {"Cs": {"a": 0.142, "b": 0.159, "c": 0.139}, "Er": {"a": 0.08, "b": 0.072, "c": 0.081}, "P": {"a": 0.087, "b": 0.085, "c": 0.082}, "O": {"a": 0.118, "b": 0.117, "c": 0.121}}}, "ground_state": {"method": "r²SCAN", "program": "our DFT code", "energy_above_hull_meV_per_atom": 0, "magnetic_order_without_4f_moments": "none"}, "notes_on_the_results": {"notes": ["The zone's boundary is listed only where a wave doubles the cell. The softest mode there has 41% of its kinetic energy on Cs, 28% on Er, 20% on O and 10% on P, and moves the atoms mostly along c. Cs moves furthest."]}, "run_times": {"this_property": ["Our DFT code, r²SCAN single point, 300 runs: from 17 s (44 atoms, 32 k-points) to 2.3 min (88 atoms, 16 k-points) on 16 vCPUs, summing to 4.5 h.", "Our DFT code, r²SCAN DFPT permittivity and Born charges with their ground state (44 atoms, 16 k-points): 4.9 min on 16 vCPUs (AMD EPYC).", "phonopy, phonon spectrum and thermal properties from given force constants (44 atoms): 14 s on 4 vCPUs (AMD EPYC).", "phonopy, phonon density of states from given force constants (44 atoms): 5 s on 4 vCPUs (AMD EPYC).", "phonopy, phonon dispersion from given force constants (44 atoms): 3 s on 4 vCPUs (AMD EPYC).", "Together these used 73 vCPU-hours."]}}